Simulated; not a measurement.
{"formula": "Ca3AuZn2", "space_group": "P4/mmm", "property": "Mössbauer parameters", "of": {"nucleus": "197Au"}, "method": {"name": "r²SCAN", "program": "dft", "known_error": "Those of linear gold(I) were 11 to 38% too small, and those of square-planar gold(III) up to 1.9 mm/s off, most of all where the measured one is near zero."}, "notes": ["Spin–orbit coupling is left out, which can move the gradients at and beside Au. In our tests it moved some heavy elements' by next to nothing, and Bi's in Bi₂Se₃ by over half.", "The line was fitted to shifts from −1.47 to +2.45 mm/s, so one outside that range may be further off."], "structure": {"cell": {"a": 3.646, "c": 10.844}, "sites": [["Ca", "1a", 0, 0, 0], ["Ca", "2g", 0, 0, 0.3374], ["Au", "1d", 0.5, 0.5, 0.5], ["Zn", "2h", 0.5, 0.5, 0.1649]], "relaxed_in": "r²SCAN", "starting_structure": "a calculated one from the Alexandria database"}, "values": {"sites": {"Au": {"isomer_shift_mm_per_s": null, "quadrupole_splitting_mm_per_s": -0.62, "Vzz_1e21_V_per_m2": -5.8, "asymmetry": 0, "Vzz_axis": "along c"}}}, "ground_state": {"method": "r²SCAN", "program": "dft", "energy_above_hull_meV_per_atom": 60, "magnetic_order": "none"}, "notes_on_the_results": {"notes": ["The parameters are for atoms at rest. Velocities are for the γ ray of 77.3 keV. The splitting has the sign of eQVzz, for the ground level's tabulated quadrupole moment Q of +547 mb (Stone, IAEA, INDC(NDS)-0833, 2021).", "At Au the isomer shift comes out as +6.48 mm/s.", "By Löwdin's projections in the DFT code, Au's d orbitals hold 9.71 electrons, and dxy + dx²−y² − (dxz + dyz)/2 − dz² is 0.00, with z along the axis of Vzz. These counts move charge from anions to cations, so they compare only between sites with like neighbours, and to about 0.03 electron. A positive imbalance makes Vzz more positive, but uneven p orbitals, which aren't counted, often outweigh it.", "The isomer shift is against a source in Pt, from the density at the nucleus by a straight line that is fitted to the measured shifts of 12 sites. It misses those by nearly a fifth of their range, so the shift isn't given as a value."]}, "run_times": {"this_property": ["r²SCAN single point with electric field gradients (6 atoms, 2,890 k-points): 62 s on 4 vCPUs (Intel Xeon).", "r²SCAN single point with electric field gradients on a coarser k-mesh as a check (6 atoms, 1,296 k-points): 14 s on 4 vCPUs (Intel Xeon).", "r²SCAN single point (6 atoms, 588 k-points): 13 s on 4 vCPUs (AMD EPYC).", "Together these used 5.9 vCPU-minutes."]}}